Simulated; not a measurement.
{"formula": "C13H8Cu2N2O5", "space_group": "C2/c", "property": "relaxed structure and formation energy", "method": {"name": "r²SCAN+rVV10", "program": "dft", "known_error": "On molecular and organic crystals with hydrogen in our tests, none with a Hubbard U, it put 14 formation energies 0.1 eV per atom below their measured enthalpies, and made volumes 5% too small, on average. Its competing phases and elements may have used any of our builds. Put on one zero, their energies agreed within 0.13 meV per atom in nine of ten, but about one magnetic run in fifty ended in another state."}, "notes": ["The hull is built from a list of measured and predicted phases of these elements, in the same method. Most of those were relaxed by a learned potential and then loosely by DFT, which in a few left the potential's cell as it was.", "In our tests the cohesive energies of 22 transition metals missed by 0.4 eV per atom on average, and a compound carries its elements' errors in proportion.", "The formation energy leaves out zero-point energy, which matters with so much hydrogen.", "An organic compound can lie far above the hull and still keep, since its bonds change only over high barriers.", "The groups are judged by their atoms' distances, and leave out bonds to metals.", "A label such as H1 counts that element's sites, in the structure's order.", "The formation energy is relative to N₂ molecules, H₂ molecules, fcc Cu, graphite and O₂ molecules.", "Our list of phases has no other structure of this formula, so none was compared.", "r²SCAN binds monovalent Cu in oxides too weakly against divalent Cu and the metal, by about 0.1 eV for each Cu atom in our test against measurement. So it makes Cu₂O unstable against CuO and Cu, though the real one is stable.", "r²SCAN+rVV10 puts Cu's and Ag's filled d levels too high, so such a compound's gap is typically 0.6 to 1.1 eV too narrow, and can close."], "values": {"formation_energy_eV_per_atom": -0.293, "energy_above_hull_meV_per_atom": 236, "cohesive_energy_eV_per_atom": 5.33, "band_gap_eV": 2.35, "gap_is_direct": false, "least_direct_gap_eV": 2.36, "density_g_per_cm3": 1.99, "volume_Å3_per_atom": 11.12, "magnetic_order": "none", "covalent_groups_of_non_metals_per_formula_unit": {"C6H4NO2": 2, "CO": 1}, "dimensions_of_bonding": 2, "is_polar": false, "nearest_neighbours_Å": {"H–C": 1.08, "C–O": 1.17, "N–C": 1.34, "C–C": 1.39, "Cu–C": 1.87}, "neighbours": {"N": "2 C at 1.34 Å (118° apart) and 1 Cu at 1.96 Å", "H1, H2, H3 and H4": "1 C at 1.08 to 1.09 Å", "Cu": "1 C at 1.87 Å, 1 N at 1.96 Å, 2 O at 2.04 Å and 1 Cu at 2.32 Å [CuCNO₂ tetrahedron, angles 96 to 124°]", "C1": "1 O at 1.17 Å and 2 Cu at 1.87 Å", "C2": "2 O at 1.26 Å (126° apart) and 1 C at 1.49 Å", "C3 and C5": "1 H at 1.08 Å and 2 C at 1.39 Å (C–C–C 119°)", "C4": "3 C (2 at 1.39 and 1 at 1.49 Å)", "C6 and C7": "1 H at 1.08 to 1.09 Å, 1 N at 1.34 Å and 1 C at 1.39 Å (N–C–C 122 to 123°)", "O1": "1 C at 1.17 Å", "O2 and O3": "1 C at 1.26 Å and 1 Cu at 2.04 Å (C–O–Cu 113 to 123°)"}, "lowest_mixture_of_other_formulas": [{"formula": "NH4HCO3", "space_group": "Pccn", "share_of_atoms": 0.5, "formation_energy_eV_per_atom": -0.965, "structure_is_from": "the Materials Project"}, {"formula": "C", "share_of_atoms": 0.367}, {"formula": "C3H3O3N3", "space_group": "C2/c", "share_of_atoms": 0.067, "formation_energy_eV_per_atom": -0.711, "structure_is_from": "the Materials Project"}, {"formula": "Cu", "share_of_atoms": 0.067}], "energy_above_that_mixture_meV_per_atom": 236}, "structure": {"cell": {"a": 13.565, "b": 8.255, "c": 11.978, "beta": 95.89}, "sites": [["N", "8f", 0.1787, 0.0182, 0.4238], ["H", "8f", 0.0548, 0.4194, 0.435], ["H", "8f", 0.1543, 0.1317, 0.0558], ["H", "8f", 0.1744, 0.399, 0.848], ["H", "8f", 0.2166, 0.1735, 0.2997], ["Cu", "8f", 0.0603, 0.0459, 0.8262], ["C", "4e", 0, 0.1313, 0.25], ["C", "8f", 0.0962, 0.2493, 0.634], ["C", "8f", 0.1295, 0.4378, 0.4742], ["C", "8f", 0.1606, 0.3606, 0.575], ["C", "8f", 0.1961, 0.4636, 0.9254], ["C", "8f", 0.2089, 0.0553, 0.0215], ["C", "8f", 0.2429, 0.1137, 0.3775], ["O", "4e", 0, 0.2726, 0.25], ["O", "8f", 0.0135, 0.2077, 0.5846], ["O", "8f", 0.1318, 0.2034, 0.7304]], "relaxed_in": "r²SCAN+rVV10", "before_relaxation": {"source": "a measured one from the Crystallography Open Database", "space_group": "C2/c", "cell": {"a": 13.668, "b": 8.401, "c": 12.406, "beta": 96.96}, "sites": [["N", "8f", 0.1829, 0.0091, 0.4203], ["H", "8f", 0.0675, 0.408, 0.4409], ["H", "8f", 0.1704, 0.1161, 0.0498], ["H", "8f", 0.1739, 0.4264, 0.8626], ["H", "8f", 0.2258, 0.1442, 0.3069], ["Cu", "8f", 0.0625, 0.0609, 0.8259], ["C", "4e", 0, 0.1143, 0.25], ["C", "8f", 0.0962, 0.2547, 0.636], ["C", "8f", 0.13, 0.4291, 0.4764], ["C", "8f", 0.1597, 0.3623, 0.5772], ["C", "8f", 0.1932, 0.4739, 0.9295], ["C", "8f", 0.2136, 0.0522, 0.0166], ["C", "8f", 0.2463, 0.1014, 0.3751], ["O", "4e", 0, 0.2474, 0.25], ["O", "8f", 0.0151, 0.212, 0.5869], ["O", "8f", 0.1316, 0.2149, 0.7298]]}}, "measured": ["Measured at 298 K: a = 13.668 Å, b = 8.401 Å, c = 12.406 Å and β = 96.96° (source paper unknown; COD 4070646). The relaxed volume is 5.6% smaller. In the measured cell, the relaxed fractional coordinates put every atom but H within 0.22 Å of its measured place, and every H within 0.30 Å. A measured place of H is often rough, above all where it was found with X-rays, which hardly see H and put it too near the atom that it is bonded to. One C atom's nearest O in the measured crystal lies at 1.12 Å, and in the relaxed one those two lie 1.17 Å apart. Either the calculation or the measurement may be at fault, since published coordinates are often much less sure than the cell."], "notes_on_the_results": {"notes": ["DFT reaches this structure both by itself and after a learned potential has taken the relaxation's first steps. No distortion of lower symmetry was looked for, except any that an order of spins or orbitals brings, so the crystal may be unstable against one.", "Its volume ends 6% smaller than in the measured structure from which it began. The calculation leaves out thermal and zero-point expansion.", "The strongest bonds, judged by their lengths, form layers, and the shortest contact between those is H–O at 2.18 Å. Between atoms other than H it is C–O at 3.23 Å.", "No moments survive from a start with parallel spins.", "The band gap is indirect, from Γ to a point near k = (0.21, 0, 0.35). At their nearest, the two edges' k-points lie 0.22 Å⁻¹ apart. The least direct gap lies at Γ. Here k is in the reciprocal axes of the conventional cell."]}, "run_times": {"relaxation_and_ground_state": ["The learned potential PET-MAD, first guess at the structure, which DFT may not use (60 atoms): 26 s on 4 vCPUs (AMD EPYC).", "r²SCAN+rVV10 single point, 2 runs (60 atoms, spin-polarised): 17 s (16 k-points) and 18 s (18 k-points) on 16 vCPUs (AMD EPYC).", "r²SCAN+rVV10 relaxation, 5 runs (60 atoms): from 8 s (18 k-points, 2 steps) to 36 s (16 k-points, 13 steps) on 16 vCPUs (AMD EPYC), summing to 1.7 min.", "r²SCAN+rVV10 single point with band energies, 3 runs (60 atoms, 18 k-points): from 11 s (bands at 10 k-points) to 20 s (bands at 50 k-points) on 16 vCPUs (AMD EPYC), summing to 48 s.", "Together these used 51 vCPU-minutes."]}}